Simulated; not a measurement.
{"series": "SiClN(CH3)2* → N(CH3)2* + SiCl*, on the clean faces of conductors", "what_changes": "the face", "about": "These values are gathered from the members' own records, and the series may have further members that aren't given here. A pair of members is compared in the methods that have both. The methods disagree on it if two put it in opposite orders, each by more than any stated margin, and it's otherwise too close to tell if one is within that margin. Signs are counted likewise. A percentage is null where the mean size is within the margin. Agreement between methods doesn't show that they're right.", "quantities": [{"quantity": "the reaction's energy, in eV", "methods_and_checks": ["Plane-wave PAW DFT. rev-vdW-DF2 made the structures and vibrations, from starts that learned potentials proposed, and r²SCAN+rVV10, optB88-vdW and RPBE are single points on those structures. optB88-vdW is close kin to rev-vdW-DF2, so their agreement shows little, and RPBE has no dispersion, so it binds large fragments too weakly. A star marks what is adsorbed. Each fragment is alone in its cell on a clean face, where a film that grows is crowded and rough. Energies are electronic, with no zero-point energy unless they say so. Against 9 binding energies of H, O and small molecules on Ru, Rh and Ir, derived from measurements, the mean absolute error was 0.33 eV (29% of the mean size) in rev-vdW-DF2, 0.49 (43%) in r²SCAN+rVV10, 0.33 (29%) in optB88-vdW and 0.29 (25%) in RPBE. In rev-vdW-DF2, all of them were too strong. RPBE's error is mostly that of NH₃ and two alkanes, which it binds too weakly or not at all. In rev-vdW-DF2, 7 differences between them of over 0.2 eV (0.61 on average) were 25% off, and 100% had the right sign. So rev-vdW-DF2 missed our pass mark (0.2 eV and 25%, with differences under 50% off and 85% right in sign). Trends between faces are barely tested. No measured case had a halogen, a precursor or a large ligand, or was on Mo or a compound."], "members": [{"member": "C49-TiSi₂(021)", "rev-vdW-DF2": -0.41, "r²SCAN+rVV10": -0.44, "optB88-vdW": -0.34, "RPBE": -0.3}, {"member": "C54-TiSi₂(111)", "rev-vdW-DF2": 0.14, "r²SCAN+rVV10": 0.17, "optB88-vdW": 0.24, "RPBE": 0.31}, {"member": "CoSi(100)", "rev-vdW-DF2": 0.15, "r²SCAN+rVV10": 0.32, "optB88-vdW": 0.14, "RPBE": 0.18}, {"member": "CoSi₂(110)", "rev-vdW-DF2": -0.63, "r²SCAN+rVV10": -0.84, "optB88-vdW": -0.54, "RPBE": -0.7}, {"member": "CoSi₂(111)", "rev-vdW-DF2": 0.09, "r²SCAN+rVV10": -0.16, "optB88-vdW": 0.24, "RPBE": -0.06}, {"member": "CsCl-type RuSi(110)", "rev-vdW-DF2": 0.92, "r²SCAN+rVV10": 0.93, "optB88-vdW": 0.96, "RPBE": 0.92}, {"member": "HfSi(210)", "rev-vdW-DF2": 0.46, "r²SCAN+rVV10": 0.64, "optB88-vdW": 0.42, "RPBE": 0.4}, {"member": "IrSi(011)", "rev-vdW-DF2": 0.7, "r²SCAN+rVV10": 0.78, "optB88-vdW": 0.71, "RPBE": 0.32}, {"member": "MnP-type RhSi(011)", "rev-vdW-DF2": 0.61, "r²SCAN+rVV10": 0.69, "optB88-vdW": 0.58, "RPBE": 0.19}, {"member": "Mo₃Si(110)", "rev-vdW-DF2": 0.33, "r²SCAN+rVV10": 0.33, "optB88-vdW": 0.38, "RPBE": 0.25}, {"member": "Mo₅Si₃(110)", "rev-vdW-DF2": -0.33, "r²SCAN+rVV10": -0.34, "optB88-vdW": -0.29, "RPBE": -0.15}, {"member": "NbSi₂(10-12)", "rev-vdW-DF2": -0.35, "r²SCAN+rVV10": -0.41, "optB88-vdW": -0.34, "RPBE": -0.4}, {"member": "NiSi(010)", "rev-vdW-DF2": 0.15, "r²SCAN+rVV10": 0.19, "optB88-vdW": 0.18, "RPBE": 0.1}, {"member": "NiSi(111)", "note": "SiClN(CH3)2* moves an atom of the slab by 0.79 Å, so it doesn't simply lie on the face as that was cut.", "rev-vdW-DF2": -0.28, "r²SCAN+rVV10": -0.3, "optB88-vdW": -0.3, "RPBE": -0.59}, {"member": "NiSi₂(111)", "rev-vdW-DF2": 0.27, "r²SCAN+rVV10": 0.35, "optB88-vdW": 0.23, "RPBE": 0.07}, {"member": "PtSi(011)", "rev-vdW-DF2": 0.01, "r²SCAN+rVV10": 0.12, "optB88-vdW": -0.03, "RPBE": -0.14}, {"member": "ScSi(010)", "rev-vdW-DF2": -0.83, "r²SCAN+rVV10": -0.8, "optB88-vdW": -0.91, "RPBE": -0.89}, {"member": "TaSi₂(10-12)", "rev-vdW-DF2": -0.21, "r²SCAN+rVV10": -0.26, "optB88-vdW": -0.2, "RPBE": -0.24}, {"member": "TiSi(210)", "rev-vdW-DF2": 0.52, "r²SCAN+rVV10": 0.7, "optB88-vdW": 0.54, "RPBE": 0.68}, {"member": "Ti₅Si₃(0001)", "note": "SiClN(CH3)2* has no spin in r²SCAN+rVV10, which would make the slab a stronger magnet. Its energy includes rev-vdW-DF2's change with spin less the clean slab's, of -0.01 eV. SiClN(CH3)2* had the program's warning on its electronic state: unconfirmed state. N(CH3)2* has no spin in r²SCAN+rVV10, which would make the slab a stronger magnet. Its energy includes rev-vdW-DF2's change with spin less the clean slab's, of -0.04 eV. N(CH3)2* had the program's warning on its electronic state: unconfirmed state. SiCl* has no spin in r²SCAN+rVV10, which would make the slab a stronger magnet. Its energy includes rev-vdW-DF2's change with spin less the clean slab's, of -0.01 eV. SiCl* had the program's warning on its electronic state: unconfirmed state.", "rev-vdW-DF2": 0.22, "r²SCAN+rVV10": 0.25, "optB88-vdW": 0.32, "RPBE": 0.49}, {"member": "ZrSi₂(021)", "rev-vdW-DF2": -0.81, "r²SCAN+rVV10": -0.83, "optB88-vdW": -0.72, "RPBE": -0.82}, {"member": "hexagonal MoSi₂(10-11)", "rev-vdW-DF2": 0.0, "r²SCAN+rVV10": -0.07, "optB88-vdW": 0.02, "RPBE": -0.2}, {"member": "tetragonal MoSi₂(110)", "rev-vdW-DF2": 0.37, "r²SCAN+rVV10": 0.49, "optB88-vdW": 0.38, "RPBE": 0.22}, {"member": "tetragonal MoSi₂(112)", "note": "SiCl* moves distant atoms of the slab by up to 0.44 Å, so its energy may include a change of the face itself.", "rev-vdW-DF2": 0.06, "r²SCAN+rVV10": 0.06, "optB88-vdW": 0.09, "RPBE": -0.23}, {"member": "tetragonal WSi₂(112)", "rev-vdW-DF2": 0.01, "r²SCAN+rVV10": 0.01, "optB88-vdW": -0.04, "RPBE": -0.3}, {"member": "δ-Ni₂Si(100)", "rev-vdW-DF2": 0.39, "r²SCAN+rVV10": 0.55, "optB88-vdW": 0.36, "RPBE": 0.23}], "agreement": {"margin": 0.05, "all methods but RPBE": {"on_each_member's_sign": {"agree": 22, "disagree": 1, "too_close_to_tell": 3}, "on_each_pair's_order": {"agree": 282, "disagree": 11, "too_close_to_tell": 32}}, "all methods": {"on_each_member's_sign": {"agree": 21, "disagree": 3, "too_close_to_tell": 2}, "on_each_pair's_order": {"agree": 254, "disagree": 35, "too_close_to_tell": 36}}, "r²SCAN+rVV10 against rev-vdW-DF2": {"on_each_member's_sign": {"agree": 22, "disagree": 1, "too_close_to_tell": 3}, "on_each_pair's_order": {"agree": 295, "disagree": 4, "too_close_to_tell": 26}, "mean_difference": 0.0223, "mean_absolute_difference_as_percent_of_the_mean_size": 21.8, "mean_absolute_difference_in_changes_between_members_as_percent_of_their_mean_size": 22.7}, "optB88-vdW against rev-vdW-DF2": {"on_each_member's_sign": {"agree": 23, "disagree": 0, "too_close_to_tell": 3}, "on_each_pair's_order": {"agree": 294, "disagree": 2, "too_close_to_tell": 29}, "mean_difference": 0.0204, "mean_absolute_difference_as_percent_of_the_mean_size": 13.1, "mean_absolute_difference_in_changes_between_members_as_percent_of_their_mean_size": 12.5}, "RPBE against rev-vdW-DF2": {"on_each_member's_sign": {"agree": 21, "disagree": 2, "too_close_to_tell": 3}, "on_each_pair's_order": {"agree": 271, "disagree": 24, "too_close_to_tell": 30}, "mean_difference": -0.085, "mean_absolute_difference_as_percent_of_the_mean_size": 43.8, "mean_absolute_difference_in_changes_between_members_as_percent_of_their_mean_size": 39.7}}}, {"quantity": "the barrier, as the rise from the reactants to the highest of them, the top and the products, in eV", "methods_and_checks": ["Plane-wave PAW DFT. rev-vdW-DF2 made the structures and vibrations, from starts that learned potentials proposed, and r²SCAN+rVV10, optB88-vdW and RPBE are single points on those structures. optB88-vdW is close kin to rev-vdW-DF2, so their agreement shows little, and RPBE has no dispersion, so it binds large fragments too weakly. A star marks what is adsorbed. Each fragment is alone in its cell on a clean face, where a film that grows is crowded and rough. Energies are electronic, with no zero-point energy unless they say so. Against 15 barriers of small molecules on Ru, Rh, Ir and NiAl, derived from measurements (three are those of functionals that match molecular beams, one of them RPBE), the mean absolute error was 0.41 eV (46% of the mean size) in rev-vdW-DF2, 0.50 (55%) in r²SCAN+rVV10, 0.35 (39%) in optB88-vdW and 0.16 (18%) in RPBE. On average rev-vdW-DF2 put the 7 from the gas 0.56 eV (77%) too low, the 5 splittings on the surface 0.29 eV (31%) too low and the 3 recombinations 0.28 eV (22%) too high. In rev-vdW-DF2, 29 differences between them of over 0.2 eV (0.87 on average) were 58% off, and 86% had the right sign. So rev-vdW-DF2 missed our pass mark (0.2 eV and 25%, with differences under 50% off and 85% right in sign). RPBE met it. Trends between faces are barely tested. No measured case had a halogen, a precursor or a large ligand, or was on Mo or a silicide."], "members": [{"member": "C49-TiSi₂(021)", "rev-vdW-DF2": 0.28, "r²SCAN+rVV10": 0.33, "optB88-vdW": 0.33, "RPBE": 0.21}, {"member": "C54-TiSi₂(111)", "note": "The minimum just after the top lies 0.28 eV below the products apart, so the way back from there is that much higher.", "rev-vdW-DF2": 0.54, "r²SCAN+rVV10": 0.61, "optB88-vdW": 0.59, "RPBE": 0.58}, {"member": "CoSi(100)", "rev-vdW-DF2": 0.92, "r²SCAN+rVV10": 1.26, "optB88-vdW": 0.81, "RPBE": 1.05}, {"member": "CoSi₂(110)", "rev-vdW-DF2": 0.48, "r²SCAN+rVV10": 0.6, "optB88-vdW": 0.47, "RPBE": 0.32}, {"member": "CoSi₂(111)", "rev-vdW-DF2": 0.5, "r²SCAN+rVV10": 0.49, "optB88-vdW": 0.59, "RPBE": 0.33}, {"member": "CsCl-type RuSi(110)", "rev-vdW-DF2": 1.08, "r²SCAN+rVV10": 1.11, "optB88-vdW": 1.03, "RPBE": 1.02}, {"member": "HfSi(210)", "rev-vdW-DF2": 0.87, "r²SCAN+rVV10": 1.13, "optB88-vdW": 0.85, "RPBE": 0.96}, {"member": "IrSi(011)", "rev-vdW-DF2": 0.74, "r²SCAN+rVV10": 0.81, "optB88-vdW": 0.79, "RPBE": 0.6}, {"member": "MnP-type RhSi(011)", "note": "The minimum just after the top lies 0.23 eV below the products apart, so the way back from there is that much higher.", "rev-vdW-DF2": 0.61, "r²SCAN+rVV10": 0.69, "optB88-vdW": 0.6, "RPBE": 0.39}, {"member": "Mo₃Si(110)", "rev-vdW-DF2": 0.71, "r²SCAN+rVV10": 0.69, "optB88-vdW": 0.73, "RPBE": 0.62}, {"member": "Mo₅Si₃(110)", "rev-vdW-DF2": 0.91, "r²SCAN+rVV10": 1.01, "optB88-vdW": 0.95, "RPBE": 0.99}, {"member": "NbSi₂(10-12)", "rev-vdW-DF2": 0.42, "r²SCAN+rVV10": 0.41, "optB88-vdW": 0.41, "RPBE": 0.34}, {"member": "NiSi(010)", "rev-vdW-DF2": 0.31, "r²SCAN+rVV10": 0.37, "optB88-vdW": 0.31, "RPBE": 0.24}, {"member": "NiSi(111)", "note": "SiClN(CH3)2* moves an atom of the slab by 0.79 Å, so it doesn't simply lie on the face as that was cut. On a rigid slab the saddle has no imaginary mode, so its lowest one is left out of the rates. ", "rev-vdW-DF2": 0.43, "r²SCAN+rVV10": 0.45, "optB88-vdW": 0.43, "RPBE": 0.28}, {"member": "NiSi₂(111)", "rev-vdW-DF2": 0.41, "r²SCAN+rVV10": 0.53, "optB88-vdW": 0.38, "RPBE": 0.26}, {"member": "PtSi(011)", "rev-vdW-DF2": 0.55, "r²SCAN+rVV10": 0.72, "optB88-vdW": 0.5, "RPBE": 0.62}, {"member": "ScSi(010)", "note": "Further bonds part past its top. ", "rev-vdW-DF2": 0.63, "r²SCAN+rVV10": 0.7, "optB88-vdW": 0.6, "RPBE": 0.54}, {"member": "TaSi₂(10-12)", "rev-vdW-DF2": 0.42, "r²SCAN+rVV10": 0.46, "optB88-vdW": 0.4, "RPBE": 0.3}, {"member": "TiSi(210)", "note": "On a rigid slab the saddle has no imaginary mode, so its lowest one is left out of the rates.", "rev-vdW-DF2": 1.05, "r²SCAN+rVV10": 1.18, "optB88-vdW": 1.04, "RPBE": 0.93}, {"member": "Ti₅Si₃(0001)", "note": "SiClN(CH3)2* has no spin in r²SCAN+rVV10, which would make the slab a stronger magnet. Its energy includes rev-vdW-DF2's change with spin less the clean slab's, of -0.01 eV. SiClN(CH3)2* had the program's warning on its electronic state: unconfirmed state. N(CH3)2* has no spin in r²SCAN+rVV10, which would make the slab a stronger magnet. Its energy includes rev-vdW-DF2's change with spin less the clean slab's, of -0.04 eV. N(CH3)2* had the program's warning on its electronic state: unconfirmed state. SiCl* has no spin in r²SCAN+rVV10, which would make the slab a stronger magnet. Its energy includes rev-vdW-DF2's change with spin less the clean slab's, of -0.01 eV. SiCl* had the program's warning on its electronic state: unconfirmed state. The top has no spin in r²SCAN+rVV10, which would make the slab a stronger magnet. Its energy includes rev-vdW-DF2's change with spin less the clean slab's, of -0.01 eV. The top had the program's warning on its electronic state: unconfirmed state.", "rev-vdW-DF2": 1.24, "r²SCAN+rVV10": 1.41, "optB88-vdW": 1.23, "RPBE": 1.22}, {"member": "ZrSi₂(021)", "rev-vdW-DF2": 0.4, "r²SCAN+rVV10": 0.48, "optB88-vdW": 0.41, "RPBE": 0.4}, {"member": "hexagonal MoSi₂(10-11)", "note": "The top moves an atom of the slab by 1.37 Å, so it doesn't simply lie on the face as that was cut.", "rev-vdW-DF2": 0.47, "r²SCAN+rVV10": 0.46, "optB88-vdW": 0.36, "RPBE": 0.35}, {"member": "tetragonal MoSi₂(110)", "rev-vdW-DF2": 0.86, "r²SCAN+rVV10": 0.98, "optB88-vdW": 0.88, "RPBE": 0.9}, {"member": "tetragonal MoSi₂(112)", "note": "SiCl* moves distant atoms of the slab by up to 0.44 Å, so its energy may include a change of the face itself.", "rev-vdW-DF2": 0.16, "r²SCAN+rVV10": 0.22, "optB88-vdW": 0.22, "RPBE": 0.11}, {"member": "tetragonal WSi₂(112)", "rev-vdW-DF2": 0.1, "r²SCAN+rVV10": 0.12, "optB88-vdW": 0.16, "RPBE": 0.05}, {"member": "δ-Ni₂Si(100)", "rev-vdW-DF2": 1.05, "r²SCAN+rVV10": 1.14, "optB88-vdW": 1.02, "RPBE": 1.1}], "agreement": {"margin": 0.05, "all methods but RPBE": {"on_each_member's_sign": {"agree": 26, "disagree": 0}, "on_each_pair's_order": {"agree": 265, "disagree": 10, "too_close_to_tell": 50}}, "all methods": {"on_each_member's_sign": {"agree": 25, "disagree": 0, "too_close_to_tell": 1}, "on_each_pair's_order": {"agree": 250, "disagree": 19, "too_close_to_tell": 56}}, "r²SCAN+rVV10 against rev-vdW-DF2": {"on_each_member's_sign": {"agree": 26, "disagree": 0}, "on_each_pair's_order": {"agree": 275, "disagree": 4, "too_close_to_tell": 46}, "mean_difference": 0.0854, "mean_absolute_difference_as_percent_of_the_mean_size": 14.4, "mean_absolute_difference_in_changes_between_members_as_percent_of_their_mean_size": 25.4}, "optB88-vdW against rev-vdW-DF2": {"on_each_member's_sign": {"agree": 26, "disagree": 0}, "on_each_pair's_order": {"agree": 282, "disagree": 1, "too_close_to_tell": 42}, "mean_difference": -0.00192, "mean_absolute_difference_as_percent_of_the_mean_size": 5.9, "mean_absolute_difference_in_changes_between_members_as_percent_of_their_mean_size": 15.7}, "RPBE against rev-vdW-DF2": {"on_each_member's_sign": {"agree": 25, "disagree": 0, "too_close_to_tell": 1}, "on_each_pair's_order": {"agree": 265, "disagree": 7, "too_close_to_tell": 53}, "mean_difference": -0.055, "mean_absolute_difference_as_percent_of_the_mean_size": 15.1, "mean_absolute_difference_in_changes_between_members_as_percent_of_their_mean_size": 31.0}}}]}